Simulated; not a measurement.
{"title": "A matched pair for the selective deposition of Mo: MoCl₅, with imidazole as the inhibitor, on Mo(110) and on SiO₂", "precursor": "MoCl₅ [molybdenum pentachloride]", "inhibitor": "imidazole", "series": ["Selective deposition: MoCl₅ [molybdenum pentachloride], after each inhibitor, on two surfaces. The first is bare Mo(110), and the second is amorphous SiO₂ with 4.1 OH per nm²"], "method": "Plane-wave PAW DFT, on periodic slabs. Learned potentials quenched any glass and proposed the poses and paths, and r²SCAN+rVV10 refined the lowest, so it gives the structures, bond lengths and charges. The other functionals' energies are single points on those structures, with hybrids only where the slab has a gap. A lower pose or path may exist, and only a few sorts of first reaction were searched. On a layer those were up to three sorts at what is left of the surface, and one attack on the inhibitor.", "known_errors": "Such calculations failed our test of whether they predict a measured selectivity. A kinetic rule, which we fixed beforehand, turned their energies into a call of growth on one surface, on the other, or with no selectivity. It was right for 22 of 50 published cases (44%), where always saying “no selectivity” is right for 25. Of the 25 selective cases it got 6 and had 3 backwards, and it called 9 of the other 25 selective. Where all the functionals agreed it was right for 19 of 38. On 24 further cases it got 11, as does that same guess. This tests the slabs, the energies and that rule together, and says nothing of any one energy's accuracy. The simpler comparisons of rates that are given here weren't tested themselves, and neither they nor the methods' agreement should be read as a forecast of whether or where a film grows. Each surface is one small, ideal patch, which is taken to stay as it is. A rate is that of the most reactive site that was found, however scarce, so a face with few such sites can seem as reactive as one with many. Steps, grain boundaries, dirt, later reactions, the precursor's decomposition in the gas and the growth of nuclei are left out, so a ratio of first steps' rates isn't a film's selectivity. This method's transition states missed our check against measurements: r²SCAN+rVV10 put 18 of 19, mostly of small molecules on silicon and metals, lower against the gas than experiments do, and was off by 0.38 eV on average (76% of their mean size, or 3.7 decades in a rate at 250 °C), and rev-vdW-DF2 by 0.30 eV (59%). A second check judged r²SCAN+rVV10's mean errors by pass marks that we fixed beforehand. Its measurements are mostly of small molecules, and its desorptions mostly of weakly bound ones, near 200 K. The 55 free-energy barriers to desorption from metals were 22% off, mostly too high, which passes, but is no better than guessing one value for all (rev-vdW-DF2 was 30% off, mostly too low, and misses). Without Au and Ag r²SCAN+rVV10's error is 32%, which would miss. The 31 on bare oxides and graphite were 18% off, which passes (rev-vdW-DF2 was 29% off, and misses). The 20 prefactors of desorption were 1.5 decades off, mostly too high, which only just passes, but is no better than guessing one value for all. The 16 free-energy barriers to a first reaction on metals were 26% off, mostly too low, which misses (rev-vdW-DF2 was 26% off, mostly too low, and misses). The 14 free-energy barriers to a layer's decomposition on metals were 51% off, mostly too high, which misses, and is no better than guessing one value for all (rev-vdW-DF2 was 50% off, and misses). The worst was four times too high, in a perfect layer that left its fragments no free site, and 3 more layers gave no value. The 10 chances that a precursor reacts at a collision were 4.2 decades off, too high in 8, which misses, and is no better than guessing one value for all (rev-vdW-DF2 was 4.0 decades off, too high in 8, and misses). About half of those references are our estimates from the dose that saturates a face, whereas the calculation is for its best site. The 12 chances that H₂ or CH₄ reacts at a collision with a metal were 1.6 decades off, too high in 12, which passes (rev-vdW-DF2 was 1.0 decades off, too high in 10, and passes). The 43 full layers' densities were 27% off, which misses. On metals the outcome was right for 42 of 43 molecules that react on heating, and 18 of 27 that leave whole, which misses. Another 5 of its slowest cases hadn't ended. No rate was checked for a precursor of Mo, Ru or Hf, on a native oxide, or for any precursor on a layer. The SiO₂ slab isn't in its lowest form. The values here count from the slab as it was prepared, unless they say otherwise.", "definitions": "Energies are electronic ones, in eV, with no zero-point term. A binding energy, a top and a reaction energy count from the surface and the molecule apart, and are negative where they lie lower. A reaction's top is its highest saddle, or what stands in for one, and its products may lie higher still. Its barrier is that top above the whole molecule's bound state, as it's given. No barrier was searched between that state and the gas or a path's start, so the desorption barrier is taken as the binding's size. A reaction's values are those of the site where its path was followed, and its product may lie lower at another. A table of the fastest reaction's rates takes each method's own fastest at each temperature. But on a layer each reaction's way in from the gas was followed too, and gives the top where it's the harder step. A star marks what is bound to the surface, and ·H a molecule or ligand that has taken up a hydrogen.", "rates": {"about": "Rates are by transition-state theory, from each named method's energies on r²SCAN+rVV10's structures, with a value for each temperature. The spread is the range of the methods' logarithms. rev-vdW-DF2 and optB88-vdW are close kin, so their agreement shows little. Gases are ideal, with their translation, rigid rotation, symmetry number and spin. Calculated vibrations are r²SCAN+rVV10's harmonic ones, of the whole molecule and of the surface's light atoms that it engages. A small imaginary one counts as real, and any under 50 cm⁻¹ is raised to that. Vibrations from the clean face are r²SCAN+rVV10's harmonic ones for the same sort of state without the inhibitor, so they leave out any entropy that crowding takes. Estimated vibrations come from a rule of ours, which turns a gas's rigid motions into soft vibrations and is fitted to calculated ones, so their prefactors are only typical ones. On 919 calculated states, most of them outside that fit, it misses the free energy's thermal part by 12% on average (about 13-fold in a rate at 280 °C), and by far more with bulky ligands, so it's shifted to match a like calculated state where there is one. Every site is taken to cover 0.2 nm², to match the calculated one, to ignore its neighbours and to trap each molecule that strikes it while it's empty. Desorption follows from that by detailed balance. “At once” marks a constant over kT/h, about 10¹³ s⁻¹, where this theory fails and no spread is given. A reaction's rate is how fast an unreacted site is converted for good, if that were its only reaction. A product can fall back until its by-product leaves, or until a further step uses it up, which is assumed to take a second. Only the time that a site spends unreacted is counted, so a rate can exceed that step's. A reaction with no barrier, whose product lies below the bound molecule, is taken straight from the gas, with no wait as that molecule, so its rate is an upper limit. An H atom that splits off an arriving molecule on a metal is assumed not to return. The rate includes the wait for a molecule, so it can't exceed the collisions, and methods that all reach that limit may still differ on the barrier. Tunnelling, other conformers and a weakly bound molecule's free gliding are left out, so the spread isn't the whole error. These are single steps on an ideal face, and not rates of growth.", "celsius": [250, 400, 550], "pressures_Pa": {"precursor": 10, "inhibitor": 100}}, "surfaces": {"Mo(110)": {"is": "bare Mo(110)", "work_function_eV": {"r²SCAN+rVV10": 4.74}}, "SiO₂": {"is": "amorphous SiO₂ with 4.1 OH per nm²", "note": "This is one patch of 1.5 nm² of one glass, whose sites differ from each other and from other patches'. It has strained small rings, and hollows about 5 Å deep.", "slab's_band_edges_from_the_vacuum_eV": {"r²SCAN+rVV10": {"highest_filled": -8.15, "lowest_empty": -1.93}, "HSE06-D3(BJ)": {"highest_filled": -9.09, "lowest_empty": -1.75}}}}, "precursor_on_the_clean_surfaces": {"Mo(110)": {"cell": "1.12 nm², 64 atoms before the gas, 3×3 k-points and 510 eV", "doubts": ["Some of these results are doubtful; see the notes after them."], "whole_molecule": {"held_by": "4 bonds between its Mo and the face's Mo and 8 bonds between its Cl and the face's Mo", "shortest_distances_Å": {"its Mo to the face's Mo": 2.58, "its Cl to the face's Mo": 2.41}, "its_most_stretched_bond": "Mo–Cl, by 16%", "bader_charge_of_the_bound_molecule_e": -1.8, "binding_energy_eV": {"r²SCAN+rVV10": -6.78, "rev-vdW-DF2": -6.31, "optB88-vdW": -6.23, "spread": "0.55 eV (8%)"}, "vibrations": "calculated", "desorption": {"log10_prefactor_per_second_at_400_C": 17.4, "log10_rate_constant_per_second": {"r²SCAN+rVV10": [-46.6, -32.3, -23.3], "rev-vdW-DF2": [-42.0, -28.8, -20.4], "optB88-vdW": [-41.3, -28.2, -19.9], "spread": [5.3, 4.1, 3.4]}}}, "fastest_reaction_by_r²SCAN+rVV10_at_400_C": {"equation": "MoCl₅ → MoCl₄* + Cl*", "doubts": ["Some of these results are doubtful; see the notes after them."], "sort": "scission of its Mo–Cl bond", "bader_charge_of_the_gas's_atoms_at_its_end_e": -2.19, "reaction_energy_eV": {"r²SCAN+rVV10": -7.56, "rev-vdW-DF2": -6.98, "optB88-vdW": -6.85, "spread": "0.71 eV (9%)"}, "vibrations": "calculated", "notes_on_the_results": {"doubts": ["No barrier was found on the path to its product, so its rate is an upper limit."]}}, "log10_rate_of_the_fastest_reaction_per_site_per_second": {"r²SCAN+rVV10": [4.1, 4.1, 4.0], "rev-vdW-DF2": [4.1, 4.1, 4.0], "optB88-vdW": [4.1, 4.1, 4.0], "spread": [0.0, 0.0, 0.0]}, "notes_on_the_results": {"doubts": ["The search for poses also met a reacted state (MoCl₅ → MoCl₃* + Cl* + Cl*) at about -7.7 eV in r²SCAN+rVV10, below the bound molecule and every product on the surface that is given. No path to it is given, so the molecule may be held more firmly than these values and rates suggest."]}}, "SiO₂": {"cell": "1.45 nm², 101 atoms before the gas, 1×1 k-points and 540 eV", "whole_molecule": {"held_by": "1 bond between its Mo and the face's O and 1 hydrogen bond between its Cl and the face's H", "shortest_distances_Å": {"its Mo to the face's O": 2.28, "its Cl to the face's H": 2.11}, "bader_charge_of_the_bound_molecule_e": -0.04, "binding_energy_eV": {"r²SCAN+rVV10": -1.08, "rev-vdW-DF2": -0.9, "optB88-vdW": -1.18, "HSE06-D3(BJ)": -1.15, "spread": "0.28 eV (26%)"}, "vibrations": "calculated", "desorption": {"log10_prefactor_per_second_at_400_C": 17.6, "log10_rate_constant_per_second": {"r²SCAN+rVV10": [8.3, 10.4, 11.7], "rev-vdW-DF2": [10.0, 11.7, 12.8], "optB88-vdW": [7.4, 9.7, 11.1], "HSE06-D3(BJ)": [7.6, 9.9, 11.3], "spread": [2.6, 2.0, 1.7]}}}, "fastest_reaction_by_r²SCAN+rVV10_at_400_C": {"equation": "O–H* + MoCl₅ → O–MoCl₄* + HCl", "doubts": ["Some of these results are doubtful; see the notes after them."], "sort": "exchange of its Cl with the face's O–H", "lengths_at_its_top_Å": {"O–H, parting": 1.83, "H–Cl, forming": 1.31, "Mo–O, forming": 1.96}, "barrier_eV": {"r²SCAN+rVV10": 0.66, "rev-vdW-DF2": 0.6, "optB88-vdW": 0.56, "HSE06-D3(BJ)": 0.64, "spread": "0.10 eV (15%)"}, "top_eV": {"r²SCAN+rVV10": -0.41, "rev-vdW-DF2": -0.31, "optB88-vdW": -0.62, "HSE06-D3(BJ)": -0.51, "spread": "0.31 eV (76%)"}, "reaction_energy_with_the_by_product_in_the_gas_eV": {"r²SCAN+rVV10": -0.2, "rev-vdW-DF2": -0.15, "optB88-vdW": -0.4, "HSE06-D3(BJ)": -0.35, "spread": "0.25 eV (125%)"}, "the_same_with_the_product_settled_to_a_lower_form_which_the_rates_do_not_use_eV": {"r²SCAN+rVV10": -0.67, "rev-vdW-DF2": -0.5, "optB88-vdW": -0.65, "HSE06-D3(BJ)": -0.72, "spread": "0.22 eV (33%)"}, "desorption_barrier_of_the_by_product_eV": {"r²SCAN+rVV10": 0.34, "rev-vdW-DF2": 0.31, "optB88-vdW": 0.4, "HSE06-D3(BJ)": 0.37, "spread": "0.09 eV (26%)"}, "vibrations": "calculated", "log10_prefactor_per_second_at_400_C": 13.3, "notes_on_the_results": {"doubts": ["Another proposed path, which might be lower, came to nothing in DFT."]}}, "log10_rate_of_the_fastest_reaction_per_site_per_second": {"r²SCAN+rVV10": [3.1, 2.3, 1.8], "rev-vdW-DF2": [2.2, 1.6, 1.2], "optB88-vdW": [4.1, 3.7, 3.1], "HSE06-D3(BJ)": [3.8, 3.0, 2.4], "spread": [1.9, 2.1, 1.9]}, "other_reactions": [{"equation": "MoCl₅ → MoCl₄* + Cl*", "no_result": "DFT followed it, but its top, its product or its rate was unsound, so its values are left out. As calculated it wasn't clearly faster than those that are given, though it might be."}]}}, "inhibitor_on_the_clean_surfaces": {"Mo(110)": {"cell": "1.12 nm², 64 atoms before the gas, 3×3 k-points and 510 eV", "whole_molecule": {"held_by": "2 bonds between its N and the face's Mo and 6 bonds between its C and the face's Mo", "shortest_distances_Å": {"its N to the face's Mo": 2.09, "its C to the face's Mo": 2.27}, "its_most_stretched_bond": "N–C, by 9%", "bader_charge_of_the_bound_molecule_e": -1.0, "binding_energy_eV": {"r²SCAN+rVV10": -2.56, "rev-vdW-DF2": -2.28, "optB88-vdW": -2.16, "spread": "0.40 eV (16%)"}, "vibrations": "calculated", "desorption": {"log10_prefactor_per_second_at_400_C": 18.3, "log10_rate_constant_per_second": {"r²SCAN+rVV10": [-6.0, -0.6, 2.8], "rev-vdW-DF2": [-3.3, 1.5, 4.6], "optB88-vdW": [-2.1, 2.5, 5.3], "spread": [3.9, 3.1, 2.5]}}}, "fastest_reaction_by_r²SCAN+rVV10_at_400_C": {"equation": "imidazole → C₃H₃N₂* + H*, by C–H scission", "doubts": ["Some of these results are doubtful; see the notes after them."], "sort": "scission of one of its C–H bonds", "bader_charge_of_the_gas's_atoms_at_its_end_e": -1.27, "reaction_energy_eV": {"r²SCAN+rVV10": -3.24, "rev-vdW-DF2": -2.91, "optB88-vdW": -2.82, "spread": "0.42 eV (13%)"}, "vibrations": "calculated", "notes_on_the_results": {"doubts": ["No barrier was found on the path to its product, so its rate is an upper limit.", "Its reaction energy is that of a lower form of the product, to which no way was calculated."]}}, "log10_rate_of_the_fastest_reaction_per_site_per_second": {"r²SCAN+rVV10": [5.4, 5.4, 5.3], "rev-vdW-DF2": [5.4, 5.4, 5.3], "optB88-vdW": [5.4, 5.4, 5.3], "spread": [0.0, 0.0, 0.0]}, "other_reactions": [{"equation": "imidazole → N₂C₃H₃* + H*, by N–H scission", "doubts": ["Some of these results are doubtful; see the notes after them."], "r²SCAN+rVV10": {"top_eV": -1.64, "reaction_energy_eV": -3.1}, "notes_on_the_results": {"doubts": ["Its reaction energy is that of a lower form of the product, to which no way was calculated."]}}]}, "SiO₂": {"cell": "1.45 nm², 101 atoms before the gas, 1×1 k-points and 540 eV", "whole_molecule": {"held_by": "1 hydrogen bond between its N and the face's H", "shortest_distances_Å": {"its N to the face's H": 1.6}, "bader_charge_of_the_bound_molecule_e": 0.09, "binding_energy_eV": {"r²SCAN+rVV10": -1.29, "rev-vdW-DF2": -1.28, "optB88-vdW": -1.43, "HSE06-D3(BJ)": -1.36, "ωB97M-V": -1.26, "spread": "0.17 eV (13%)"}, "vibrations": "calculated", "desorption": {"log10_prefactor_per_second_at_400_C": 16.8, "log10_rate_constant_per_second": {"r²SCAN+rVV10": [5.3, 7.9, 9.5], "rev-vdW-DF2": [5.5, 8.0, 9.6], "optB88-vdW": [4.0, 6.8, 8.6], "HSE06-D3(BJ)": [4.7, 7.4, 9.1], "ωB97M-V": [5.6, 8.1, 9.7], "spread": [1.6, 1.3, 1.1]}}}, "fastest_reaction_by_r²SCAN+rVV10_at_400_C": {"equation": "OH* + imidazole → N₂C₃H₃* + H₂O", "sort": "condensation of its N–H with the face's O–H group", "lengths_at_its_top_Å": {"N–H, parting": 1.48, "O–H, parting": 1.03, "Si–N, forming": 1.99, "H–O, forming": 1.09}, "barrier_eV": {"r²SCAN+rVV10": 2.09, "rev-vdW-DF2": 2.06, "optB88-vdW": 2.14, "HSE06-D3(BJ)": 2.21, "ωB97M-V": 2.17, "spread": "0.15 eV (7%)"}, "top_eV": {"r²SCAN+rVV10": 0.8, "rev-vdW-DF2": 0.78, "optB88-vdW": 0.7, "HSE06-D3(BJ)": 0.85, "ωB97M-V": 0.91, "spread": "0.21 eV (26%)"}, "reaction_energy_with_the_by_product_in_the_gas_eV": {"r²SCAN+rVV10": 0.79, "rev-vdW-DF2": 0.75, "optB88-vdW": 0.68, "HSE06-D3(BJ)": 0.74, "ωB97M-V": 0.73, "spread": "0.11 eV (14%)"}, "the_same_with_the_product_settled_to_a_lower_form_which_the_rates_do_not_use_eV": {"r²SCAN+rVV10": 0.54, "rev-vdW-DF2": 0.51, "optB88-vdW": 0.44, "HSE06-D3(BJ)": 0.52, "ωB97M-V": 0.49, "spread": "0.10 eV (19%)"}, "desorption_barrier_of_the_by_product_eV": {"r²SCAN+rVV10": 0.36, "rev-vdW-DF2": 0.23, "optB88-vdW": 0.29, "HSE06-D3(BJ)": 0.22, "ωB97M-V": 0.32, "spread": "0.14 eV (39%)"}, "vibrations": "calculated", "log10_prefactor_per_second_at_400_C": 11.4}, "log10_rate_of_the_fastest_reaction_per_site_per_second": {"r²SCAN+rVV10": [-8.0, -6.0, -4.9], "rev-vdW-DF2": [-7.7, -5.8, -4.8], "optB88-vdW": [-8.2, -5.3, -4.3], "HSE06-D3(BJ)": [-9.0, -6.4, -5.2], "ωB97M-V": [-9.0, -6.8, -5.6], "spread": [1.3, 1.5, 1.3]}, "other_reactions": [{"equation": "imidazole → N₂C₃H₃* + H*, by N–H scission, opening one of the face's Si–O bonds", "r²SCAN+rVV10": {"top_eV": 0.98, "reaction_energy_eV": -0.16}, "notes_on_the_results": {"doubts": ["At 400 °C its product mostly falls back."]}}]}}, "inhibitor_layers": {"Mo(110)": {"form": "a layer of C₃H₃N₂ from imidazole, held by C–Mo and N–Mo bonds (imidazole → C₃H₃N₂* + ½ H₂)", "molecules_in_the_cell": 9, "molecules_per_nm2": 5.9, "height_Å": 4.9, "bonds_to_the_face": {"C–Mo": {"for_each_molecule": 2.6, "mean_Å": 2.32}, "N–Mo": {"for_each_molecule": 2.1, "mean_Å": 2.27}}, "share_of_the_face_hidden_from_above": 0.97, "widest_opening_from_above_Å": 0.9, "widest_opening_with_one_missing_Å": 2.3, "energy_of_adding_the_first_eV": {"r²SCAN+rVV10": -2.53, "rev-vdW-DF2": -2.32, "optB88-vdW": -2.26, "spread": "0.27 eV (11%)"}}, "SiO₂": {"form": "a layer of whole imidazole molecules (imidazole → imidazole*)", "molecules_in_the_cell": 7, "molecules_per_nm2": 4.8, "height_Å": 4.0, "hydrogen_bonds": {"the face's O–H to its N": {"for_each_molecule": 0.4, "mean_Å": 1.62}, "its N–H to the face's O": {"for_each_molecule": 0.7, "mean_Å": 1.8}}, "share_of_the_face_hidden_from_above": 0.88, "widest_opening_from_above_Å": 2.0, "widest_opening_with_one_missing_Å": 4.2, "face's_protons_left_in_the_cell": {"O–H": 5}, "energy_of_adding_the_first_eV": {"r²SCAN+rVV10": -1.29, "rev-vdW-DF2": -1.28, "optB88-vdW": -1.43, "HSE06-D3(BJ)": -1.36, "ωB97M-V": -1.26, "spread": "0.17 eV (13%)"}, "notes_on_the_results": {"doubts": ["By r²SCAN+rVV10 this form wouldn't be taken up in 100 s at 100 Pa and then stay for a second, between 100 and 300 °C, so the layer may not form."]}}}, "precursor_on_a_full_layer": {"Mo(110)": {"cell": "1.54 nm², with 160 atoms in the slab and its layer, 2×2 k-points and a cutoff of 510 eV", "doubts": ["Some of these results are doubtful; see the notes after them."], "not_searched": ["No further reaction was searched, since in the learned potential the precursor reacts freely with the face itself."], "whole_molecule": {"held_by": "the charge that it has traded with the surface, with hydrogen bonding of its Cl to an inhibitor's H", "shortest_distances_Å": {"its Cl to an inhibitor's H": 2.44}, "height_of_its_Mo_above_the_undisturbed_layer's_highest_heavy_atom_Å": 2.1, "bader_charge_of_the_bound_molecule_e": -1.47, "binding_energy_eV": {"r²SCAN+rVV10": -3.98, "rev-vdW-DF2": -3.24, "optB88-vdW": -3.6, "spread": "0.74 eV (19%)"}, "vibrations": "estimated", "desorption": {"log10_prefactor_per_second_at_400_C": 16.8, "log10_rate_constant_per_second": {"r²SCAN+rVV10": [-20.2, -11.9, -6.7], "rev-vdW-DF2": [-13.0, -6.3, -2.1], "optB88-vdW": [-16.5, -9.0, -4.3], "spread": [7.2, 5.6, 4.6]}}}, "fastest_reaction_by_r²SCAN+rVV10_at_400_C": {"equation": "MoCl₅ → MoCl₄* + Cl*", "doubts": ["Some of these results are doubtful; see the notes after them."], "sort": "scission of its Mo–Cl bond", "lengths_at_its_top_Å": {"Mo–Cl, parting": 3.12}, "barrier_eV": {"r²SCAN+rVV10": 1.74, "rev-vdW-DF2": 1.73, "optB88-vdW": 1.96, "spread": "0.23 eV (13%)"}, "top_eV": {"r²SCAN+rVV10": -2.25, "rev-vdW-DF2": -1.51, "optB88-vdW": -1.64, "spread": "0.74 eV (33%)"}, "reaction_energy_eV": {"r²SCAN+rVV10": -3.76, "rev-vdW-DF2": -2.77, "optB88-vdW": -2.9, "spread": "0.99 eV (26%)"}, "vibrations": "from the clean face and estimated", "log10_prefactor_per_second_at_400_C": 12.0, "notes_on_the_results": {"doubts": ["By r²SCAN+rVV10 at 400 °C its product mostly falls back, so its rate rests on the assumed further step, and would be higher if that is quicker."]}}, "note_on_the_rates": "They take the molecule to wait as the bound ion, whose coverage isn't known. An empty site's rate, which is an upper limit, has a log10 of 4.1 at 400 °C in r²SCAN+rVV10.", "log10_rate_of_the_fastest_reaction_per_site_per_second": {"r²SCAN+rVV10": [-5.2, -2.9, -2.6], "rev-vdW-DF2": [-5.7, -4.6, -4.0], "optB88-vdW": [-8.0, -6.4, -5.5], "spread": [2.8, 3.5, 2.9]}, "notes_on_the_results": {"doubts": ["The bound precursor is partly or wholly an ion, with no bond to the face or the layer. Such ions repel, so this binding holds only for about one to a cell, and doesn't show that they would fill the sites. No hybrid checked that transfer of charge, which semilocal functionals tend to overstate."]}}, "SiO₂": "It wasn't calculated, since this layer isn't shown to stay at any of these temperatures, by any of the methods."}, "precursor_on_a_layer_with_one_molecule_missing": {"Mo(110)": {"cell": "1.54 nm², with 152 atoms in the slab and its layer, 2×2 k-points and a cutoff of 510 eV", "doubts": ["Some of these results are doubtful; see the notes after them."], "not_searched": ["No further reaction was searched, since in the learned potential the precursor reacts freely with the face itself."], "whole_molecule": {"held_by": "the charge that it has traded with the surface, with hydrogen bonding of its Cl to an inhibitor's H", "shortest_distances_Å": {"its Cl to an inhibitor's H": 2.17}, "height_of_its_Mo_above_the_undisturbed_layer's_highest_heavy_atom_Å": 1.5, "bader_charge_of_the_bound_molecule_e": -1.7, "binding_energy_eV": {"r²SCAN+rVV10": -4.36, "rev-vdW-DF2": -3.49, "optB88-vdW": -3.79, "spread": "0.87 eV (20%)"}, "vibrations": "estimated", "desorption": {"log10_prefactor_per_second_at_400_C": 16.8, "log10_rate_constant_per_second": {"r²SCAN+rVV10": [-23.7, -14.7, -8.9], "rev-vdW-DF2": [-15.4, -8.2, -3.6], "optB88-vdW": [-18.3, -10.5, -5.5], "spread": [8.3, 6.5, 5.3]}}}, "fastest_reaction_by_r²SCAN+rVV10_at_400_C": {"equation": "MoCl₅ → MoCl₄* + Cl*", "doubts": ["Some of these results are doubtful; see the notes after them."], "sort": "scission of its Mo–Cl bond", "reaction_energy_eV": {"r²SCAN+rVV10": -4.13, "rev-vdW-DF2": -3.34, "optB88-vdW": -3.53, "spread": "0.79 eV (19%)"}, "vibrations": "from the clean face and estimated", "notes_on_the_results": {"doubts": ["No barrier was found on the path to its product. By r²SCAN+rVV10 at 400 °C its product mostly falls back, so its rate rests on the assumed further step, and would be higher if that is quicker, as when its parts move apart on the metal or one of them desorbs.", "That nothing hinders its way from the gas is the learned potential's finding alone."]}}, "note_on_the_rates": "They take the molecule to wait as the bound ion, whose coverage isn't known. An empty site's rate, which is an upper limit, has a log10 of 4.1 at 400 °C in r²SCAN+rVV10.", "log10_rate_of_the_fastest_reaction_per_site_per_second": {"r²SCAN+rVV10": [-3.3, -2.8, -2.5], "rev-vdW-DF2": [-2.6, -2.3, -2.1], "optB88-vdW": [-3.7, -3.1, -2.8], "spread": [1.1, 0.8, 0.7]}, "notes_on_the_results": {"doubts": ["The bound precursor is partly or wholly an ion, with no bond to the face or the layer. Such ions repel, so this binding holds only for about one to a cell, and doesn't show that they would fill the sites. No hybrid checked that transfer of charge, which semilocal functionals tend to overstate."]}}, "SiO₂": "It wasn't calculated, since this layer isn't shown to stay at any of these temperatures, by any of the methods."}, "comparison": {"about": "These are calculated steps on ideal slabs, and no forecast of whether or where a film grows, even where the methods agree. A rule that we built on such steps called 22 of 50 published cases of selective deposition rightly (44%), where always saying “no selectivity” gets 25. What follows comes from the same states as the rates above. The precursor's uptake is how often an empty site gains it for at least a second. Where the bound molecule stays that long, every collision is assumed to count, less any that a calculated saddle before that state turns back. Otherwise it's the collisions times the chance of its likeliest reaction that leaves its central atom there. It has a range where a product can fall back or carry that atom off, or where the whole molecule, if it ignored its neighbours, would fill most sites but leaves within a second, as the further step that uses that state up takes a second or no time. Where r²SCAN+rVV10 has a by-product leave within that second, its calculated exit is the further step, and gives no range. By our own criterion the inhibitor stays where a lone molecule takes the layer's form within 100 s at 100 Pa, and then can't return to the gas within a second. A form that loses an H to a metal, or an acidic one to a bare metallic nitride's N or a metal's adsorbed O (whose hop to the metal is assumed), stays instead unless it's over 0.2 eV uphill in free energy, with that H adsorbed or gone as H₂ at 0.1 Pa, and always where we lack the H's energy. The layer is then taken to be complete, unless heat removes one of its molecules, or takes one over the top of a scission on a metal (other than a β hydrogen's), within a second, which may only thin it, and the precursor then has no rate. Nor has it where a form that wouldn't last crosses such a top, or loses one of two fragments other than H, sooner than it returns to the gas. Otherwise, where no form stays the surface is taken to be clean, though a few molecules may still break there, and where only another form does, whose layer wasn't calculated, the precursor has no rate. A layer is full by our own cut-off on what a further molecule gains, and a missing molecule's site is as it was before the inhibitor came. Further bonds, cross-links and reactions of a molecule's leftover ligands are left out, and only a few sorts of loss were searched. A form that has given off a by-product is assumed not to return, though on a hydroxylated oxide it might, by taking a neighbouring OH's proton.", "the_inhibitor's_fate": {"Mo(110)": {"note": "These leave out its decomposition, which has no calculated rate.", "r²SCAN+rVV10": ["stays unless it decomposes", "stays unless it decomposes", "stays unless it decomposes"], "rev-vdW-DF2": ["stays unless it decomposes", "stays but may not fill its layer", "stays but may not fill its layer"], "optB88-vdW": ["stays unless it decomposes", "stays unless it decomposes", "stays but may not fill its layer"]}, "SiO₂": {"r²SCAN+rVV10": ["reacts too slowly to stay", "reacts too slowly to stay", "reacts too slowly to stay"], "rev-vdW-DF2": ["reacts too slowly to stay", "reacts too slowly to stay", "reacts too slowly to stay"], "optB88-vdW": ["reacts too slowly to stay", "reacts too slowly to stay", "reacts too slowly to stay"], "HSE06-D3(BJ)": ["reacts too slowly to stay", "reacts too slowly to stay", "reacts too slowly to stay"], "ωB97M-V": ["reacts too slowly to stay", "reacts too slowly to stay", "reacts too slowly to stay"]}}, "log10_of_the_precursor's_uptake_on_Mo(110)_over_that_on_SiO₂": {"without the inhibitor": {"r²SCAN+rVV10": [1.0, 1.8, 2.2], "rev-vdW-DF2": [2.0, 2.5, 2.8], "optB88-vdW": [0.0, 0.4, 1.0], "spread": [2.0, 2.1, 1.8]}}, "at_400_C": {"the inhibitor": "By r²SCAN+rVV10, on Mo(110) the inhibitor stays unless it decomposes, and on SiO₂ it reacts too slowly to stay. On Mo(110) no rate is given for the layer's loss by heat or H₂. The film's own surface is like Mo(110), so in this model further doses of the inhibitor would fare on the film as they do there.", "without the inhibitor": "By r²SCAN+rVV10, on Mo(110) the precursor binds by 6.8 eV and stays, and is assumed to be taken up at every collision, which is an upper limit, as any barrier on its way in is left out. On SiO₂ the precursor is taken up by reacting (O–H* + MoCl₅ → O–MoCl₄* + HCl), at about 10^2 s⁻¹. On SiO₂ that reaction may have an easier way than the one that is given, so the rate may be too low. Its calculated uptake is at least tenfold faster on Mo(110) by r²SCAN+rVV10 and rev-vdW-DF2, but within tenfold on the two by optB88-vdW. It's over 1 s⁻¹ on both by all 3 methods."}}, "run_times": {"about": "Measured hours of all the calculations that this pair draws on, most of which other records share. A card is a GPU.", "programs": ["dft", "dft", "PET-MAD-S 1.6.0", "simple-dftd3 1.7"], "r²SCAN+rVV10": {"core_hours": 813.87}, "rev-vdW-DF2": {"core_hours": 93.86}, "optB88-vdW": {"core_hours": 86.08}, "HSE06-D3(BJ)": {"core_hours": 35.0, "card_hours": 0.06}, "ωB97M-V": {"core_hours": 74.48, "card_hours": 0.02}, "searches, and other runs": {"core_hours": 287.93, "card_hours": 0.26}}}